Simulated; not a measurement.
{"material": "amorphous Zn₀.₉Al₀.₁O₀.₇₆N₀.₁₉ on Si", "family": "amorphous insulators on silicon, germanium and other cubic channels", "design": {"channel": "Si", "host": "Zn", "guest": "Al", "share": 0.1, "nitrogen": 0.2}, "what": "one periodic stack of amorphous Zn₀.₉Al₀.₁O₀.₇₆N₀.₁₉ and Si(001), with two interfaces", "formula": "Al8Zn72N18O73Si88", "method": "A stack is periodic, with two abrupt interfaces on Si(001), and has no native oxide, interlayer, hydrogen or fixed charge. The insulator has just enough extra anions to take the electrons of the faces' cut bonds. The insulator was melted and quenched between the faces by the learned potential PET-MAD, with every mass set to 25 u, under restraints that keep the channel whole, its back bonds free of anions, the anions apart and the film unpolarised. Then r²SCAN relaxed it for up to about eight steps at one k-point, with the channel's inner planes held, and lined up the two sides by the potentials at their atoms. The insulator's edges are medians over 6 cells of the glass alone, which PET-MAD quenched and r²SCAN relaxed. They are from PBE0 with 1/ε∞ of exact exchange, in one snapshot of PET-MAD's zero-point and 300 K vibrations. The channel's edges are HSE06's at r²SCAN's lattice, with the valence edge raised as spin–orbit coupling raises r²SCAN's. The code is our DFT code, but for the channel's lattice and spin–orbit shift and the glass's ε∞, which are VASP's.", "check_against_measurements": {"summary": "This method failed its check, against internal photoemission from one group on 12 channels and photoemission from seven groups on silicon. Between channels, a change in the insulator's conduction edge over the channel's valence edge was 0.68 eV off (root mean square), where 0.5 was allowed and predicting no change gives 0.70. A change of insulator was 0.69 eV off for electrons, against 0.64, and 0.87 for holes, against 0.92. Without silica, both were about twice as far off as predicting no change. Against internal photoemission, the conduction edges of insulators other than silica lay 0.5 eV too low on silicon, on average, and 0.5 eV too high on germanium. Barriers for holes were 0.7 eV too high on average, and Al₂O₃'s and HfO₂'s on silicon 0.9 to 2.3 eV too high. Nine of the alloy channels weren't compared, SiGe among them. The channel's gap, which the barrier for electrons subtracts, is unchecked, as are the density, the permittivity and the bonds.", "properties": {}}, "caveats": ["The potential feels no long-range field, and it sets where the ions near the interface end up, and so the interface's dipole. Melting eight pairs again in r²SCAN moved their mean barriers by up to 0.7 eV, and the standard errors leave that out.", "A stack has a gap if r²SCAN gives it over 0.3 eV at its one k-point. The others are averaged in, and the mean is unsound if they are the majority.", "By our own rule, a cell is partly crystallised if its cations' strongest Bragg peak is over half a perfect crystal's. Glassy ones have 0.15 to 0.4 of it, and some lie between.", "The hybrid's gaps of these glasses can miss those of real films by about 2 eV either way. Silica's is 9.9 eV against a measured 8.9 (Afanas'ev and Stesmans, 2000)."], "this_stack": {"electron_barrier_ev": null, "hole_barrier_ev": null, "r2scan_gap_at_one_k_point_ev": 0.012}, "mean_of_all_stacks": {"electron_barrier_ev": null, "hole_barrier_ev": null, "percent_with_a_gap": 30.0}, "partly_crystallised": false, "strongest_bragg_peak_of_the_cations": 0.141, "mean_atom_of_the_channel_faces": {"bonds_to_insulator_anions": 2.062, "bonds_to_insulator_cations": 0.0, "bonds_along_the_face": 0.0, "share_with_under_four_bonds": 0.0}, "largest_force_left_ev_angstrom": 0.065, "quench_ps": 15.0, "structure_from_learned_potential": {"lattice_angstrom": [[10.88, 0.0, 0.0], [0.0, 10.88, 0.0], [0.0, 0.0, 34.609]], "sites_fractional": [["Si", 0.9696, 0.9709, 0.3982], ["Si", 0.2685, 0.2693, 0.3953], ["Si", 0.0217, 0.5307, 0.3989], ["Si", 0.2462, 0.7238, 0.3956], ["Si", 0.5219, 0.0315, 0.3918], ["Si", 0.7364, 0.2317, 0.3887], ["Si", 0.4786, 0.4809, 0.3941], ["Si", 0.7541, 0.7694, 0.3926], ["Si", 0.1187, 0.3769, 0.3577], ["Si", 0.3724, 0.1298, 0.3539], ["Si", 0.1289, 0.8726, 0.3593], ["Si", 0.3757, 0.6206, 0.3525], ["Si", 0.6255, 0.3795, 0.3544], ["Si", 0.8794, 0.1171, 0.3533], ["Si", 0.6199, 0.8795, 0.3527], ["Si", 0.8727, 0.6247, 0.3571], ["Si", 0.0016, 0.2501, 0.3159], ["Si", 0.2471, 0.9984, 0.3166], ["Si", 0.001, 0.7511, 0.317], ["Si", 0.2458, 0.496, 0.3151], ["Si", 0.5005, 0.2525, 0.3145], ["Si", 0.75, 0.9994, 0.3136], ["Si", 0.4984, 0.7493, 0.3144], ["Si", 0.7519, 0.5022, 0.3155], ["Si", 0.125, 0.125, 0.2751], ["Si", 0.375, 0.375, 0.2751], ["Si", 0.125, 0.625, 0.2751], ["Si", 0.375, 0.875, 0.2751], ["Si", 0.625, 0.125, 0.2751], ["Si", 0.875, 0.375, 0.2751], ["Si", 0.625, 0.625, 0.2751], ["Si", 0.875, 0.875, 0.2751], ["Si", 0.0, 0.0, 0.2358], ["Si", 0.25, 0.25, 0.2358], ["Si", 0.0, 0.5, 0.2358], ["Si", 0.25, 0.75, 0.2358], ["Si", 0.5, 0.0, 0.2358], ["Si", 0.75, 0.25, 0.2358], ["Si", 0.5, 0.5, 0.2358], ["Si", 0.75, 0.75, 0.2358], ["Si", 0.125, 0.375, 0.1965], ["Si", 0.375, 0.125, 0.1965], ["Si", 0.125, 0.875, 0.1965], ["Si", 0.375, 0.625, 0.1965], ["Si", 0.625, 0.375, 0.1965], ["Si", 0.875, 0.125, 0.1965], ["Si", 0.625, 0.875, 0.1965], ["Si", 0.875, 0.625, 0.1965], ["Si", 0.0, 0.25, 0.1572], ["Si", 0.25, 0.0, 0.1572], ["Si", 0.0, 0.75, 0.1572], ["Si", 0.25, 0.5, 0.1572], ["Si", 0.5, 0.25, 0.1572], ["Si", 0.75, 0.0, 0.1572], ["Si", 0.5, 0.75, 0.1572], ["Si", 0.75, 0.5, 0.1572], ["Si", 0.125, 0.125, 0.1179], ["Si", 0.375, 0.375, 0.1179], ["Si", 0.125, 0.625, 0.1179], ["Si", 0.375, 0.875, 0.1179], ["Si", 0.625, 0.125, 0.1179], ["Si", 0.875, 0.375, 0.1179], ["Si", 0.625, 0.625, 0.1179], ["Si", 0.875, 0.875, 0.1179], ["Si", 0.9999, 0.0015, 0.078], ["Si", 0.2487, 0.2494, 0.0785], ["Si", 0.9926, 0.5056, 0.0801], ["Si", 0.2484, 0.7506, 0.0787], ["Si", 0.5057, 0.9921, 0.0782], ["Si", 0.7401, 0.2586, 0.079], ["Si", 0.4937, 0.5064, 0.0766], ["Si", 0.7447, 0.7514, 0.0764], ["Si", 0.1201, 0.3845, 0.0426], ["Si", 0.3712, 0.1109, 0.0422], ["Si", 0.123, 0.8732, 0.0386], ["Si", 0.3735, 0.6371, 0.0372], ["Si", 0.6119, 0.3768, 0.0365], ["Si", 0.8677, 0.1316, 0.0428], ["Si", 0.625, 0.8714, 0.0327], ["Si", 0.8617, 0.6173, 0.038], ["Si", 0.9738, 0.2762, 0.0072], ["Si", 0.2741, 0.9703, 0.9992], ["Si", 0.9994, 0.7361, 0.0028], ["Si", 0.2174, 0.5311, 0.0028], ["Si", 0.5003, 0.2225, 0.0026], ["Si", 0.7304, 0.0433, 0.9991], ["Si", 0.5003, 0.7862, 0.9788], ["Si", 0.7557, 0.4764, 0.9944], ["O", 0.4798, 0.6527, 0.9601], ["Zn", 0.2084, 0.9834, 0.622], ["Al", 0.9841, 0.6235, 0.6847], ["O", 0.2192, 0.8281, 0.8115], ["Zn", 0.2301, 0.4834, 0.6476], ["Zn", 0.4648, 0.7951, 0.5419], ["O", 0.5564, 0.7108, 0.6205], ["Zn", 0.5924, 0.2685, 0.6477], ["O", 0.8124, 0.3246, 0.8254], ["Zn", 0.0884, 0.3466, 0.7071], ["O", 0.0686, 0.7598, 0.6736], ["Zn", 0.9122, 0.6952, 0.604], ["Zn", 0.5229, 0.8104, 0.7075], ["O", 0.1746, 0.4099, 0.8664], ["Zn", 0.9635, 0.1011, 0.931], ["Al", 0.1328, 0.251, 0.8722], ["O", 0.6611, 0.1974, 0.6948], ["Zn", 0.8737, 0.9378, 0.8572], ["Zn", 0.4172, 0.2251, 0.8044], ["Zn", 0.9465, 0.8875, 0.6598], ["Zn", 0.0798, 0.1783, 0.4556], ["Zn", 0.8126, 0.96, 0.7602], ["O", 0.6005, 0.6432, 0.7038], ["Zn", 0.447, 0.5452, 0.6976], ["O", 0.0466, 0.0254, 0.6327], ["O", 0.0351, 0.6165, 0.5749], ["Zn", 0.1845, 0.04, 0.5388], ["Zn", 0.065, 0.5544, 0.7667], ["O", 0.6341, 0.919, 0.7518], ["Zn", 0.658, 0.019, 0.5331], ["N", 0.0137, 0.007, 0.5391], ["O", 0.4089, 0.2621, 0.966], ["Zn", 0.3096, 0.257, 0.6108], ["N", 0.6181, 0.1398, 0.9844], ["Zn", 0.135, 0.188, 0.7803], ["O", 0.7134, 0.65, 0.7883], ["O", 0.8032, 0.0282, 0.9546], ["Zn", 0.0146, 0.9173, 0.4896], ["Zn", 0.9377, 0.9479, 0.5831], ["Zn", 0.5736, 0.3673, 0.4996], ["O", 0.3742, 0.8732, 0.979], ["O", 0.863, 0.5905, 0.6501], ["Zn", 0.6184, 0.4258, 0.9069], ["O", 0.4984, 0.4599, 0.5442], ["O", 0.5175, 0.7203, 0.494], ["O", 0.9075, 0.8765, 0.8025], ["O", 0.2345, 0.6017, 0.7693], ["Zn", 0.0756, 0.9151, 0.788], ["N", 0.8376, 0.8501, 0.6142], ["Zn", 0.588, 0.4484, 0.5863], ["Zn", 0.9048, 0.362, 0.9263], ["Zn", 0.378, 0.1128, 0.4666], ["O", 0.8634, 0.9583, 0.704], ["O", 0.3512, 0.8945, 0.6398], ["O", 0.3655, 0.5973, 0.8738], ["N", 0.1084, 0.3565, 0.7631], ["O", 0.7316, 0.2872, 0.9045], ["O", 0.9586, 0.2328, 0.689], ["O", 0.4462, 0.2585, 0.4911], ["Zn", 0.5218, 0.6249, 0.8451], ["O", 0.3793, 0.3888, 0.8151], ["Zn", 0.2346, 0.758, 0.6921], ["Al", 0.3146, 0.7386, 0.7778], ["O", 0.121, 0.6818, 0.8911], ["N", 0.1361, 0.6277, 0.4122], ["O", 0.248, 0.2034, 0.9068], ["Zn", 0.1177, 0.6031, 0.4682], ["Al", 0.3947, 0.7344, 0.6206], ["Zn", 0.3572, 0.2529, 0.6925], ["N", 0.3301, 0.7112, 0.571], ["N", 0.9855, 0.0262, 0.445], ["O", 0.8255, 0.7928, 0.8912], ["O", 0.7964, 0.2692, 0.4299], ["O", 0.9248, 0.6293, 0.7324], ["Zn", 0.0035, 0.7949, 0.9114], ["Zn", 0.7654, 0.8559, 0.9406], ["O", 0.8644, 0.864, 0.4051], ["O", 0.4791, 0.993, 0.4355], ["O", 0.0451, 0.2148, 0.9706], ["Zn", 0.6574, 0.1463, 0.9299], ["O", 0.9709, 0.2673, 0.4904], ["O", 0.3739, 0.376, 0.403], ["O", 0.453, 0.7221, 0.8057], ["O", 0.1726, 0.1491, 0.8345], ["Zn", 0.1639, 0.7136, 0.5512], ["Zn", 0.8406, 0.4129, 0.6287], ["O", 0.6623, 0.5513, 0.8679], ["N", 0.9499, 0.5479, 0.8129], ["O", 0.2081, 0.2832, 0.6614], ["N", 0.2372, 0.4626, 0.9577], ["Zn", 0.1947, 0.0097, 0.9103], ["Zn", 0.2846, 0.9808, 0.7388], ["Zn", 0.9478, 0.3662, 0.7901], ["Zn", 0.3052, 0.3561, 0.4753], ["Zn", 0.5096, 0.8173, 0.4438], ["Zn", 0.8889, 0.7034, 0.7932], ["Zn", 0.8113, 0.2652, 0.7191], ["O", 0.112, 0.764, 0.4983], ["O", 0.2727, 0.098, 0.5825], ["Zn", 0.658, 0.8586, 0.6089], ["N", 0.4154, 0.3921, 0.7226], ["O", 0.6331, 0.1285, 0.4007], ["O", 0.2981, 0.9934, 0.5008], ["Al", 0.406, 0.2309, 0.9158], ["O", 0.9299, 0.7865, 0.964], ["O", 0.7591, 0.1211, 0.509], ["O", 0.9422, 0.5258, 0.9094], ["Zn", 0.342, 0.5334, 0.5537], ["O", 0.0243, 0.9663, 0.8973], ["Zn", 0.7122, 0.0307, 0.689], ["Zn", 0.7341, 0.1735, 0.8002], ["O", 0.2635, 0.5163, 0.4959], ["N", 0.5573, 0.9337, 0.565], ["Zn", 0.0757, 0.4514, 0.5857], ["Zn", 0.5781, 0.3403, 0.7393], ["O", 0.4416, 0.3778, 0.8958], ["Zn", 0.8587, 0.3919, 0.4686], ["O", 0.9748, 0.4974, 0.4431], ["N", 0.3361, 0.7618, 0.4346], ["Zn", 0.6633, 0.5993, 0.6508], ["O", 0.4016, 0.0802, 0.7064], ["Zn", 0.7454, 0.5787, 0.7351], ["Zn", 0.4661, 0.9435, 0.9113], ["N", 0.4587, 0.1647, 0.6309], ["Zn", 0.0421, 0.5435, 0.8589], ["Zn", 0.2828, 1.0, 0.8316], ["Zn", 0.4522, 0.0619, 0.5828], ["Zn", 0.6483, 0.6072, 0.4704], ["Zn", 0.9909, 0.0826, 0.7194], ["Zn", 0.2606, 0.7489, 0.864], ["O", 0.1074, 0.6356, 0.9881], ["O", 0.852, 0.1381, 0.7606], ["O", 0.2173, 0.0444, 0.9634], ["O", 0.7122, 0.5165, 0.9506], ["Al", 0.449, 0.0206, 0.6606], ["O", 0.5107, 0.5261, 0.4379], ["O", 0.3189, 0.9142, 0.8819], ["O", 0.583, 0.8587, 0.9436], ["Al", 0.3324, 0.4416, 0.8601], ["N", 0.9771, 0.2378, 0.8923], ["Zn", 0.3756, 0.5474, 0.9333], ["O", 0.6737, 0.7364, 0.4312], ["Zn", 0.1051, 0.553, 0.9322], ["O", 0.7155, 0.4621, 0.4914], ["O", 0.5039, 0.113, 0.9023], ["N", 0.3527, 0.8133, 0.7306], ["O", 0.5772, 0.2085, 0.7788], ["O", 0.0929, 0.5055, 0.6812], ["Al", 0.8314, 0.2299, 0.8668], ["O", 0.3804, 0.0604, 0.7901], ["O", 0.337, 0.6316, 0.6585], ["Zn", 0.0425, 0.2052, 0.6391], ["Zn", 0.2908, 0.4294, 0.7645], ["Zn", 0.258, 0.8516, 0.474], ["O", 0.7428, 0.4059, 0.7452], ["O", 0.7814, 0.0859, 0.85], ["Zn", 0.5215, 0.0587, 0.7526], ["Zn", 0.9263, 0.1567, 0.5296], ["N", 0.2395, 0.222, 0.4417], ["O", 0.5831, 0.9309, 0.6672], ["N", 0.6653, 0.4232, 0.6323], ["Zn", 0.598, 0.7777, 0.7811], ["N", 0.1238, 0.0358, 0.7516], ["Zn", 0.79, 0.6207, 0.905], ["Zn", 0.3841, 0.6183, 0.4682], ["O", 0.253, 0.4231, 0.5933], ["Zn", 0.835, 0.1225, 0.4591], ["Zn", 0.2108, 0.2787, 0.9605], ["O", 0.8716, 0.3721, 0.9846], ["Zn", 0.7698, 0.5065, 0.8229], ["O", 0.97, 0.3278, 0.6046]]}, "structure_after_r2scan": {"lattice_angstrom": [[10.88, 0.0, 0.0], [0.0, 10.88, 0.0], [0.0, 0.0, 34.609]], "sites_fractional": [["Si", 0.9719, 0.9749, 0.3992], ["Si", 0.2726, 0.2712, 0.3943], ["Si", 0.0266, 0.5318, 0.3983], ["Si", 0.2513, 0.7256, 0.3947], ["Si", 0.5262, 0.0318, 0.3914], ["Si", 0.7416, 0.2314, 0.391], ["Si", 0.4839, 0.481, 0.3927], ["Si", 0.7599, 0.7715, 0.392], ["Si", 0.1213, 0.3774, 0.3574], ["Si", 0.3752, 0.1293, 0.3536], ["Si", 0.1306, 0.8761, 0.3597], ["Si", 0.3801, 0.6217, 0.3517], ["Si", 0.6321, 0.3783, 0.3547], ["Si", 0.8821, 0.119, 0.354], ["Si", 0.6236, 0.88, 0.3524], ["Si", 0.8764, 0.6256, 0.3568], ["Si", 0.0026, 0.2511, 0.3157], ["Si", 0.2484, 0.9995, 0.3162], ["Si", 0.0032, 0.7532, 0.3171], ["Si", 0.2477, 0.4972, 0.315], ["Si", 0.503, 0.2535, 0.3148], ["Si", 0.7525, 0.0019, 0.3138], ["Si", 0.501, 0.7512, 0.314], ["Si", 0.754, 0.5035, 0.3153], ["Si", 0.125, 0.125, 0.2751], ["Si", 0.375, 0.375, 0.2751], ["Si", 0.125, 0.625, 0.2751], ["Si", 0.375, 0.875, 0.2751], ["Si", 0.625, 0.125, 0.2751], ["Si", 0.875, 0.375, 0.2751], ["Si", 0.625, 0.625, 0.2751], ["Si", 0.875, 0.875, 0.2751], ["Si", 0.0, 0.0, 0.2358], ["Si", 0.25, 0.25, 0.2358], ["Si", 0.0, 0.5, 0.2358], ["Si", 0.25, 0.75, 0.2358], ["Si", 0.5, 0.0, 0.2358], ["Si", 0.75, 0.25, 0.2358], ["Si", 0.5, 0.5, 0.2358], ["Si", 0.75, 0.75, 0.2358], ["Si", 0.125, 0.375, 0.1965], ["Si", 0.375, 0.125, 0.1965], ["Si", 0.125, 0.875, 0.1965], ["Si", 0.375, 0.625, 0.1965], ["Si", 0.625, 0.375, 0.1965], ["Si", 0.875, 0.125, 0.1965], ["Si", 0.625, 0.875, 0.1965], ["Si", 0.875, 0.625, 0.1965], ["Si", 0.0, 0.25, 0.1572], ["Si", 0.25, 0.0, 0.1572], ["Si", 0.0, 0.75, 0.1572], ["Si", 0.25, 0.5, 0.1572], ["Si", 0.5, 0.25, 0.1572], ["Si", 0.75, 0.0, 0.1572], ["Si", 0.5, 0.75, 0.1572], ["Si", 0.75, 0.5, 0.1572], ["Si", 0.125, 0.125, 0.1179], ["Si", 0.375, 0.375, 0.1179], ["Si", 0.125, 0.625, 0.1179], ["Si", 0.375, 0.875, 0.1179], ["Si", 0.625, 0.125, 0.1179], ["Si", 0.875, 0.375, 0.1179], ["Si", 0.625, 0.625, 0.1179], ["Si", 0.875, 0.875, 0.1179], ["Si", 0.0035, 0.9991, 0.0783], ["Si", 0.2517, 0.2468, 0.0782], ["Si", 0.9942, 0.5046, 0.0801], ["Si", 0.2527, 0.7458, 0.0788], ["Si", 0.5045, 0.9924, 0.0769], ["Si", 0.7444, 0.2558, 0.0785], ["Si", 0.4962, 0.5054, 0.0761], ["Si", 0.7461, 0.7503, 0.0762], ["Si", 0.1279, 0.3869, 0.0433], ["Si", 0.3696, 0.1104, 0.0389], ["Si", 0.1264, 0.8682, 0.0395], ["Si", 0.3835, 0.6418, 0.0355], ["Si", 0.6167, 0.3751, 0.0357], ["Si", 0.8782, 0.1321, 0.0423], ["Si", 0.6325, 0.8752, 0.032], ["Si", 0.864, 0.6157, 0.0375], ["Si", 0.9866, 0.2779, 0.0075], ["Si", 0.2683, 0.9636, 0.9969], ["Si", 0.0057, 0.7312, 0.003], ["Si", 0.2273, 0.5315, 0.0034], ["Si", 0.5106, 0.2181, 0.0016], ["Si", 0.7437, 0.0416, 0.9989], ["Si", 0.5058, 0.7879, 0.9797], ["Si", 0.7647, 0.4708, 0.9936], ["O", 0.4893, 0.6645, 0.9539], ["Zn", 0.2327, 0.9635, 0.6206], ["Al", 0.0099, 0.6019, 0.6798], ["O", 0.2444, 0.8139, 0.8091], ["Zn", 0.254, 0.47, 0.6428], ["Zn", 0.4857, 0.7845, 0.5412], ["O", 0.579, 0.6925, 0.6178], ["Zn", 0.6187, 0.2529, 0.6439], ["O", 0.8426, 0.3112, 0.8236], ["Zn", 0.1156, 0.3287, 0.7041], ["O", 0.0955, 0.7384, 0.6697], ["Zn", 0.9371, 0.679, 0.5993], ["Zn", 0.5495, 0.7945, 0.705], ["O", 0.1968, 0.3925, 0.8645], ["Zn", 0.9948, 0.0851, 0.9337], ["Al", 0.1542, 0.234, 0.8714], ["O", 0.6912, 0.1789, 0.6898], ["Zn", 0.8973, 0.9297, 0.8562], ["Zn", 0.4468, 0.2155, 0.8023], ["Zn", 0.972, 0.8675, 0.6575], ["Zn", 0.0909, 0.1764, 0.4569], ["Zn", 0.838, 0.9436, 0.7575], ["O", 0.6284, 0.6275, 0.701], ["Zn", 0.4732, 0.5314, 0.6955], ["O", 0.0717, 0.0062, 0.6314], ["O", 0.056, 0.5958, 0.5698], ["Zn", 0.1923, 0.041, 0.539], ["Zn", 0.0867, 0.5444, 0.7632], ["O", 0.6587, 0.9021, 0.7493], ["Zn", 0.6803, 0.0233, 0.5364], ["N", 0.0199, 0.0181, 0.539], ["O", 0.4223, 0.2564, 0.964], ["Zn", 0.3323, 0.2416, 0.6084], ["N", 0.6309, 0.1373, 0.9839], ["Zn", 0.1638, 0.1726, 0.7784], ["O", 0.744, 0.6351, 0.7862], ["O", 0.8203, 0.0234, 0.9551], ["Zn", 0.0234, 0.9232, 0.4906], ["Zn", 0.9536, 0.9387, 0.581], ["Zn", 0.5882, 0.3626, 0.4968], ["O", 0.3819, 0.8831, 0.9758], ["O", 0.8897, 0.5688, 0.6448], ["Zn", 0.6376, 0.4119, 0.9047], ["O", 0.5147, 0.456, 0.5416], ["O", 0.5257, 0.7154, 0.492], ["O", 0.9322, 0.8641, 0.8009], ["O", 0.2576, 0.5881, 0.7668], ["Zn", 0.1004, 0.9007, 0.7855], ["N", 0.8617, 0.8321, 0.6118], ["Zn", 0.6091, 0.4397, 0.5826], ["Zn", 0.9284, 0.3451, 0.9261], ["Zn", 0.385, 0.1148, 0.4646], ["O", 0.8912, 0.9401, 0.7017], ["O", 0.3783, 0.8798, 0.6378], ["O", 0.3822, 0.5859, 0.8713], ["N", 0.1348, 0.341, 0.7602], ["O", 0.7534, 0.2756, 0.9025], ["O", 0.9826, 0.2187, 0.6852], ["O", 0.4572, 0.2593, 0.4882], ["Zn", 0.5416, 0.6112, 0.8445], ["O", 0.4033, 0.3777, 0.8129], ["Zn", 0.2589, 0.7383, 0.6906], ["Al", 0.3405, 0.7234, 0.7759], ["O", 0.1357, 0.6726, 0.8897], ["N", 0.1407, 0.6296, 0.4105], ["O", 0.2658, 0.1884, 0.9074], ["Zn", 0.124, 0.6064, 0.4673], ["Al", 0.4178, 0.72, 0.6188], ["Zn", 0.383, 0.2354, 0.6887], ["N", 0.3475, 0.7027, 0.5699], ["N", 0.9901, 0.0296, 0.4459], ["O", 0.8372, 0.782, 0.8907], ["O", 0.8016, 0.2666, 0.4324], ["O", 0.9533, 0.6064, 0.7275], ["Zn", 0.0157, 0.7844, 0.9109], ["Zn", 0.7774, 0.8511, 0.94], ["O", 0.8677, 0.8673, 0.4053], ["O", 0.4839, 0.9908, 0.4349], ["O", 0.0618, 0.2229, 0.9701], ["Zn", 0.6757, 0.1392, 0.9296], ["O", 0.9837, 0.2677, 0.4928], ["O", 0.3756, 0.3801, 0.4009], ["O", 0.4794, 0.706, 0.8033], ["O", 0.1969, 0.1339, 0.8332], ["Zn", 0.1829, 0.7055, 0.5486], ["Zn", 0.8655, 0.3935, 0.622], ["O", 0.6836, 0.5372, 0.8656], ["N", 0.977, 0.5337, 0.8113], ["O", 0.2298, 0.2617, 0.6581], ["N", 0.2514, 0.4661, 0.9575], ["Zn", 0.2128, 0.9911, 0.9072], ["Zn", 0.3094, 0.9641, 0.7356], ["Zn", 0.983, 0.3536, 0.7907], ["Zn", 0.3156, 0.3577, 0.4739], ["Zn", 0.5167, 0.8148, 0.4424], ["Zn", 0.9147, 0.6916, 0.7972], ["Zn", 0.8353, 0.251, 0.7157], ["O", 0.12, 0.7661, 0.4982], ["O", 0.2932, 0.082, 0.5815], ["Zn", 0.681, 0.8413, 0.6076], ["N", 0.437, 0.3763, 0.7191], ["O", 0.6339, 0.1313, 0.4008], ["O", 0.297, 0.9995, 0.4978], ["Al", 0.4242, 0.2207, 0.9144], ["O", 0.9399, 0.7786, 0.9629], ["O", 0.7734, 0.1423, 0.5172], ["O", 0.9583, 0.5111, 0.9082], ["Zn", 0.3586, 0.5266, 0.5516], ["O", 0.0393, 0.9523, 0.894], ["Zn", 0.7406, 0.0123, 0.6859], ["Zn", 0.7619, 0.163, 0.7972], ["O", 0.2707, 0.5165, 0.495], ["N", 0.5818, 0.9203, 0.5639], ["Zn", 0.096, 0.4288, 0.5783], ["Zn", 0.6001, 0.3277, 0.7361], ["O", 0.4611, 0.365, 0.8933], ["Zn", 0.8728, 0.3921, 0.4699], ["O", 0.9828, 0.4989, 0.4428], ["N", 0.3427, 0.7609, 0.4336], ["Zn", 0.6903, 0.5811, 0.6481], ["O", 0.4289, 0.0633, 0.7044], ["Zn", 0.7759, 0.5644, 0.733], ["Zn", 0.4828, 0.9356, 0.9114], ["N", 0.481, 0.1501, 0.629], ["Zn", 0.0647, 0.5264, 0.8589], ["Zn", 0.3095, 0.9861, 0.8292], ["Zn", 0.4711, 0.0451, 0.5809], ["Zn", 0.6566, 0.6045, 0.4691], ["Zn", 0.016, 0.069, 0.7166], ["Zn", 0.2767, 0.7366, 0.8624], ["O", 0.115, 0.6323, 0.9879], ["O", 0.8761, 0.1217, 0.757], ["O", 0.1836, 0.0079, 0.9609], ["O", 0.722, 0.5093, 0.9493], ["Al", 0.476, 0.005, 0.6586], ["O", 0.5182, 0.5243, 0.4365], ["O", 0.3399, 0.9023, 0.8798], ["O", 0.5985, 0.8629, 0.9455], ["Al", 0.3536, 0.4291, 0.8582], ["N", 0.9995, 0.2194, 0.8917], ["Zn", 0.3858, 0.5504, 0.9329], ["O", 0.6801, 0.7354, 0.4304], ["Zn", 0.1148, 0.5511, 0.9327], ["O", 0.7277, 0.4629, 0.4909], ["O", 0.5231, 0.1041, 0.9008], ["N", 0.3789, 0.796, 0.7282], ["O", 0.6038, 0.195, 0.7756], ["O", 0.1175, 0.4839, 0.6761], ["Al", 0.8544, 0.2151, 0.8657], ["O", 0.4054, 0.0511, 0.7883], ["O", 0.3612, 0.6147, 0.656], ["Zn", 0.0662, 0.1864, 0.6357], ["Zn", 0.3146, 0.4152, 0.7618], ["Zn", 0.2654, 0.8546, 0.4723], ["O", 0.7637, 0.3908, 0.7406], ["O", 0.8023, 0.0745, 0.8468], ["Zn", 0.5462, 0.0427, 0.7512], ["Zn", 0.9441, 0.1848, 0.541], ["N", 0.247, 0.225, 0.4408], ["O", 0.6098, 0.9141, 0.6643], ["N", 0.6905, 0.4073, 0.6276], ["Zn", 0.6252, 0.7595, 0.7789], ["N", 0.1494, 0.021, 0.7489], ["Zn", 0.8058, 0.6098, 0.9052], ["Zn", 0.3903, 0.617, 0.4664], ["O", 0.2714, 0.4055, 0.5897], ["Zn", 0.8528, 0.1332, 0.4675], ["Zn", 0.226, 0.2875, 0.958], ["O", 0.8814, 0.3686, 0.984], ["Zn", 0.7947, 0.491, 0.8218], ["O", 0.9866, 0.2953, 0.5937]]}, "definitions": "The barrier for holes is the channel's valence edge less the insulator's, and that for electrons is the insulator's conduction edge less the channel's. By our own rule, the glass's valence edge passes over one filled level for every 20 anions, which in oxides usually puts it 0.2 to 0.7 eV under the highest, and with nitrogen can put it further. Its conduction edge passes over up to as many empty levels that are spread over fewer than ten atoms.", "notes_on_the_results": {"why_null": "Most of this design's stacks have no gap, so charge can cross their interfaces and pin the line-up. The mean barriers are left null, as are those of each stack with no gap."}, "run_times": ["r²SCAN and HSE06 on the channel's crystal in our DFT code (8 atoms): 26 s on 16 vCPUs (Intel Xeon).", "melt, quench and vibrations of the glass with PET-MAD, 6 runs (137 atoms): 1,464 to 2,942 s each on 4 vCPUs (AMD EPYC, Intel Xeon).", "r²SCAN relaxation of the glass in our DFT code, 6 runs (137 atoms): 277 to 1,744 s each on 16 vCPUs (Intel Xeon).", "levels of the glass in our DFT code, once with HSE06 and twice with dielectric-dependent PBE0, 6 runs (137 atoms): 796 to 1,626 s each on 16 vCPUs (Intel Xeon).", "melt and quench of the insulator on the channel with PET-MAD, 10 runs (259 atoms): 1,018 to 1,546 s each on 16 vCPUs (AMD EPYC, Intel Xeon).", "r²SCAN relaxation of the stack in our DFT code, 10 runs (259 atoms): 207 to 738 s each on 16 vCPUs (AMD EPYC, Intel Xeon)."]}